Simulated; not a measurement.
{"film": "amorphous La₂O₃", "guest": "Y", "charge": "+3", "method": "Plane-wave PAW DFT in our DFT code, at Γ, in fixed periodic cells with one added atom of the guest. Many starts were proposed by a learned potential, and r²SCAN found every structure here, with a cutoff of 330 eV, coarse grids and a held total spin. Energies are single points at those structures, with a free spin and the program's search for lower electronic states, in r²SCAN, r²SCAN+rVV10 and PBEsol at 570 eV, and in HSE06 and DD-PBE0 at 510 eV. (The cutoffs are smooth, and the program's warnings quote their upper ends, 10% higher.) Another method may prefer another site, spin or path than r²SCAN's. DD-PBE0 is PBE0 with 1/ε∞ of exact exchange, here 0.24. A full shell with a wide gap was tested for a magnetic state only in r²SCAN. There is no spin–orbit coupling, and no thermal or zero-point term. A cell's highest filled and lowest empty Kohn–Sham levels are given where they lie at the guest, shifted for its images, which can put them outside the gap.", "cells": "The film is modelled by 6 periodic cells, with no surface, which were chosen from 9 for a low energy and a wide gap. First the learned potential PET-MAD-S 1.6 quenched them from the melt at a median rate of about 400 K/ps, with springs to keep hot anions from pairing. r²SCAN, in an earlier build of our DFT code, then aged each by keeping whichever of over 100 local disturbances lowered it, and r²SCAN+rVV10 relaxed it to zero stress. This record uses 1 of them. Cell 1 is left out, as its film partly crystallised during the searches. Cell 2 is left out, as its film partly crystallised during the searches.", "check_against_measurements": "This film and charge haven't been checked. In the method's main check, which it missed, singly charged ions' barriers in SiO₂ and As₂Se₃ were about a quarter too low. Six looser comparisons were from 56% too low to 31% too high, and four disputed or doubtful measurements were missed by factors of 2 to 9.", "known_errors": "Cells' barriers scatter by a median 21% of their mean. A missed chain leaves a barrier too high, and a missed site too low. Searched twice as hard from another seed, 11 barriers under 2.8 eV moved by a mean of 7% (37% at worst). Higher ones are usually too high: 11 moved by a mean of 12% (39% at worst), mostly downwards. The RPA, at r²SCAN's structures, differed from 113 full shells' barriers by a mean of 4%, and VASP's r²SCAN from 14 barriers by 1%. In cells four times as large, 9 barriers at charge +1 moved by a mean of 1.4%, and 3 other saddles weren't found again. Real films have rarer and deeper traps, and other defects, than a few small cells do.", "film_alone": {"atoms_in_a_cell": {"La": 42, "O": 63}, "density_g_per_cm3": 6.12, "r²SCAN_permittivity_at_Γ_as_a_median_of_three_cells": {"static": 26.45, "optical": 4.24}, "gap_at_Γ_eV": {"r²SCAN": 3.68, "r²SCAN+rVV10": 3.57, "PBEsol": 3.22, "HSE06": 4.67, "DD-PBE0": 5.32}}, "definitions": "A cell's barrier is the highest top on the lowest chain of hops found that takes the guest from its lowest site to a site at least 10 Å away, and counts from the lowest site. The search, in r²SCAN, pulled the guest from the low sites in many directions, ran elastic bands between some of them, converged the saddles that mattered, and relaxed to both sides of each. The other methods were run only at the first site and r²SCAN's one or two highest tops, so they can miss their own highest. It's that atom's own barrier, with no field and no other defect. The charge is the whole cell's, and the barrier has no correction for its images. The film's strain energy is that of its atoms as they stand, with the guest taken away, over the untouched film. Its lasting change compares the last site with the first, each emptied and relaxed. Two of the film's atoms count as bonded up to 0.33 Å over their covalent radii's sum, unless both are Si, Ge, B or P and they share two or more N, O or C neighbours. A bond is listed as broken or made only if their distance also changes by over 0.5 Å, and a metal's contacts with metals, Si or Ge aren't listed.", "this_charge's_mean_energy_over_the_stablest_at_mid-gap_eV": {"r²SCAN": 0.0, "HSE06": 0.0}, "mean_barrier_eV": {"r²SCAN": 2.91, "r²SCAN+rVV10": 2.88, "PBEsol": 2.98, "HSE06": 3.22, "DD-PBE0": 3.2}, "methods_spread_percent_of_r²SCAN's": 12, "rates": {"about": "log₁₀ of the rate a second of such a move, from each method's mean barrier, with an assumed prefactor of 10¹³ a second, no field, and the film and the charge unchanged. An error of 0.2 eV is 1.5 powers of ten at 400 °C.", "100 °C": {"r²SCAN": -26.3, "r²SCAN+rVV10": -25.9, "PBEsol": -27.2, "HSE06": -30.5, "DD-PBE0": -30.2, "r²SCAN's_slowest_and_fastest_cells": [-26.3, -26.3]}, "400 °C": {"r²SCAN": -8.8, "r²SCAN+rVV10": -8.6, "PBEsol": -9.3, "HSE06": -11.1, "DD-PBE0": -11.0, "r²SCAN's_slowest_and_fastest_cells": [-8.8, -8.8]}}, "by_cell": {"cell 3": {"search": "6 paths that a learned potential proposed, 139 pulls and 11 bands met 139 sites and 34 converged saddles, in 15,181 force calls, of which the last 5,039 gained little or nothing.", "barrier_eV": {"r²SCAN": 2.91, "r²SCAN+rVV10": 2.88, "PBEsol": 2.98, "HSE06": 3.22, "DD-PBE0": 3.2}, "r²SCAN": {"lowest_site": {"film's_bonds_changed": {"broken": {"La–O": 7}, "made": {"La–O": 7}}, "neighbours_Å": "O 2.19, O 2.20, O 2.27, O 2.32, O 2.36, O 2.38", "guest's_Bader_charge_e": 2.17, "cell's_moment_μB": 0, "film's_strain_energy_eV": 6.01, "atoms_within_3.6_Å_of_the_guest_xyz": "O -0.33 -1.43 -1.63; O -1.22 1.61 -0.87; O -1.34 -0.43 1.79; O 1.87 0.63 -1.22; O 1.34 -1.70 0.93; O 0.95 1.49 1.60; La 3.06 0.12 0.85; La -1.14 2.92 1.11; La 0.79 -3.20 -0.82"}, "highest_top": {"distance_from_the_lowest_site_Å": 3.5, "film's_bonds_changed_since_then": {"broken": {"La–O": 12}, "made": {"La–O": 13}}, "neighbours_Å": "O 2.10, O 2.13, O 2.15, O 2.26, O 3.06", "guest's_Bader_charge_e": 2.09, "cell's_moment_μB": 0, "film's_strain_energy_eV": 7.54, "atoms_within_3.6_Å_of_the_guest_xyz": "O -0.99 -0.11 1.85; O 2.11 -0.24 -0.17; O -0.78 1.38 -1.46; O -0.40 -1.52 -1.62; O 1.18 2.34 1.59; La 2.04 -1.54 -2.16; La 1.82 2.26 -1.69; La -0.84 2.02 2.79; La 0.52 -1.71 3.08; La -3.49 0.81 0.14; La -1.66 -0.07 -3.19"}, "hops": [{"top_eV": 1.9, "neighbours_at_the_top_Å": "O 2.10, O 2.15, O 2.15, O 2.22", "next_site_eV": 0.7, "neighbours_there_Å": "O 2.12, O 2.16, O 2.18, O 2.26, O 2.38", "guest_moves_Å": 2.3, "film's_largest_move_Å": 2.2, "lesser_sites_passed": 1}, {"top_eV": 1.71, "neighbours_at_the_top_Å": "O 2.15, O 2.16, O 2.23, O 2.28, O 2.54, O 2.58", "next_site_eV": 0.97, "neighbours_there_Å": "O 2.16, O 2.24, O 2.27, O 2.29, O 2.31, O 3.04", "guest_moves_Å": 1.6, "film's_largest_move_Å": 2.3, "lesser_sites_passed": 4}, {"top_eV": 2.91, "neighbours_at_the_top_Å": "O 2.10, O 2.13, O 2.15, O 2.26, O 3.06", "next_site_eV": 0.39, "neighbours_there_Å": "O 2.15, O 2.24, O 2.25, O 2.37, O 2.43, O 2.44", "guest_moves_Å": 3.9, "film's_largest_move_Å": 2.9, "lesser_sites_passed": 4}, {"top_eV": 2.75, "neighbours_at_the_top_Å": "O 2.09, O 2.16, O 2.17, O 2.40, O 2.56, O 3.02", "next_site_eV": 0.99, "neighbours_there_Å": "O 2.17, O 2.21, O 2.22, O 2.25, O 2.27", "guest_moves_Å": 3.6, "film's_largest_move_Å": 1.7, "lesser_sites_passed": 3}, {"top_eV": 1.95, "neighbours_at_the_top_Å": "O 2.18, O 2.21, O 2.33, O 2.36, O 2.44, O 2.52", "next_site_eV": 0.75, "neighbours_there_Å": "O 2.20, O 2.21, O 2.23, O 2.26, O 2.42", "guest_moves_Å": 2.5, "film's_largest_move_Å": 2.2, "lesser_sites_passed": 2}, {"top_eV": 2.45, "top_is": "the highest point of a pull or a band, as no saddle converged", "neighbours_at_the_top_Å": "O 2.13, O 2.18, O 2.23, O 2.38, O 3.05", "next_site_eV": 1.94, "neighbours_there_Å": "O 2.19, O 2.19, O 2.26, O 2.28, O 2.40", "guest_moves_Å": 1.8, "film's_largest_move_Å": 1.1}], "film's_bonds_changed_at_the_end": {"broken": {"La–O": 20}, "made": {"La–O": 19}}, "lasting_change_in_the_film_eV": 0.34}}}, "run_times": ["further relaxations at one charge, in r²SCAN at the searches' cutoff, in our DFT code (106 atoms): 9,376 s on 8 vCPUs (Intel Xeon).", "a stretch of the search for hops, in r²SCAN at the searches' cutoff, in our DFT code, 5 runs (106 atoms): 5,573 to 10,311 s each on 16 vCPUs (Intel Xeon, Intel Xeon 6975P-C).", "searches for saddles and their ends with a learned potential, and not DFT, 2 runs (106 atoms): 879 to 932 s each on one shared H100.", "saddles from proposed paths, in r²SCAN at the searches' cutoff, in our DFT code (106 atoms): 22,947 s on 8 vCPUs (Intel Xeon).", "a stretch of the search for hops, in r²SCAN at the searches' cutoff, in our DFT code (106 atoms): 90 s on one H100.", "single points in r²SCAN, with the search for lower states, in our DFT code, 4 runs (105 to 106 atoms): 201 to 940 s each on 8 vCPUs (AMD EPYC 9755, Intel Xeon 6975P-C).", "single points in r²SCAN, then r²SCAN+rVV10, then PBEsol, with the search for lower states, in our DFT code, 3 runs (106 atoms): 226 to 265 s each on 8 vCPUs (AMD EPYC 9755, Intel Xeon 6975P-C).", "single points in HSE06, then DD-PBE0, with the search for lower states, in our DFT code, 3 runs (106 atoms): 18 to 19 s each on one H100.", "relaxations of the film with the guest taken out, in r²SCAN at the searches' cutoff, in our DFT code (105 atoms): 1,307 s on 4 vCPUs (AMD EPYC 9755)."]}